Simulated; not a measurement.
{"formula": "AgCrHfS4", "space_group": "P2", "property": "altermagnetism and spin splitting", "method": {"name": "r²SCAN", "program": "dft", "known_error": "Its classing of a given order agreed with a second analysis for all 137 antiferromagnets in our tests, so it is as sure as the calculated order and structure."}, "notes": ["In the calculated order, spins are parallel out to 3.58 Å, and opposed in all of the Cr1–Cr2 pairs at 6.15 Å and in none of the Cr1–Cr1 pairs at 6.17 Å. An element's sites are numbered as they come in the structure. The real crystal's pattern can be another.", "The values leave out spin–orbit coupling.", "The remaining notes are on the crystal's structure and ground state.", "r²SCAN can choose the wrong magnetic order, or give one to a crystal that really has none."], "caution": "The crystal's structure or ground state is in some doubt; see the notes after the results.", "values": {"is_altermagnet": false, "largest_spin_moment_within_a_sphere_μB": 2.75}, "structure": {"cell": {"a": 6.168, "b": 7.142, "c": 6.552, "beta": 95.53}, "sites": [["Ag", "1a", 0, 0, 0], ["Ag", "1a", 0, 0.4364, 0], ["Cr", "1b", 0, 0.4087, 0.5], ["Cr", "1d", 0.5, 0.1538, 0.5], ["Hf", "1b", 0, -0.0827, 0.5], ["Hf", "1d", 0.5, 0.6451, 0.5], ["S", "2e", 0.1822, 0.6523, 0.7201], ["S", "2e", 0.1973, 0.1702, 0.7116], ["S", "2e", 0.3054, 0.3935, 0.2919], ["S", "2e", 0.3196, -0.0881, 0.282]], "relaxed_in": "r²SCAN", "starting_structure": "a calculated one from the Materials Project"}, "ground_state": {"method": "r²SCAN", "program": "dft", "energy_above_hull_meV_per_atom": 24, "magnetic_order": "antiferromagnetic"}, "notes_on_the_results": {"notes": ["It isn't an altermagnet, since a translation takes one spin's atoms to the other's, which makes the two spins' bands the same at every k-point. None of the orders that were searched is one.", "The remaining notes are on the crystal's structure and ground state.", "The crystal's relaxation moved far from the starting structure.", "Another structure of this formula, one from the Materials Project in space group Imma, lies 21 meV per atom below the crystal.", "Without a U, the gap in r²SCAN of a compound with moments on an open d shell can be several times too narrow."]}}